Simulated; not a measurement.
{"formula": "NbBr5", "space_group": "P-1", "property": "the gap's shift by zero-point motion and by warming, and its slope", "method": {"name": "the gap with temperature, starting from the crystal as relaxed in r²SCAN+rVV10", "program": "VASP 6.6.1; our DFT code; the learned potential PET-OMAD; the learned potential PET-MAD", "settings": {"functional": "r2SCAN"}, "run_in": "r²SCAN", "in_general": "Second-order perturbation theory (Allen, Heine and Cardona, non-adiabatic) shifts the ground state's band edges by PBEsol's or r²SCAN's harmonic phonons, corrected for long polar waves. Thermal expansion comes from a learned potential, which relaxes the crystal itself, and its effect from the ground state's method. Anharmonicity, spin–orbit coupling and excitons are omitted. PBE's zero-point shifts mostly lie within 25% of measured ones (Miglio and others, 2020), and slopes are usually too gentle. A run that names no functional takes r²SCAN where the tool allows that for the crystal, and otherwise PBEsol. In our tests on 15 crystals, r²SCAN's zero-point shifts were 40% over measured ones at the median. PBEsol's shifts are ABINIT's or Quantum ESPRESSO 7.5's, with our own pseudopotentials. r²SCAN's are VASP's, from displaced supercells. Our scripts join the sums and work out α, the expansion, supercells' force constants and, outside ABINIT, the longest waves."}, "caution": "Some of these results are doubtful; see the notes after them.", "structure": {"cell": {"a": 6.485, "b": 7.067, "c": 9.614, "alpha": 108.93, "beta": 90.89, "gamma": 116.15}, "sites": [["Nb", "2i", 0.1073, 0.2225, 0.2236], ["Br", "2i", 0.0763, 0.8139, 0.5621], ["Br", "2i", 0.1236, 0.6156, 0.8516], ["Br", "2i", 0.2479, 0.1873, 0.9547], ["Br", "2i", 0.3105, 0.0051, 0.2484], ["Br", "2i", 0.4559, 0.5861, 0.3348]], "relaxed_in": "r²SCAN+rVV10", "starting_structure": "a measured one from the Crystallography Open Database"}, "values": {"zero-point_shift_of_the_gap_with_r²SCAN's_phonons_in_meV": null, "shift_of_the_gap_at_300_K_from_the_static_crystal's_with_r²SCAN's_phonons_in_meV": null, "change_of_the_gap_with_temperature_near_300_K_with_r²SCAN's_phonons_in_meV/K": null, "change_of_the_gap_with_temperature_near_300_K_at_a_fixed_lattice_with_r²SCAN's_phonons_in_meV/K": -0.884, "zero-point_shift_of_the_gap_at_a_fixed_lattice_with_r²SCAN's_phonons_in_meV": -176, "shift_of_the_gap_at_300_K_at_a_fixed_lattice_with_r²SCAN's_phonons_in_meV": -365, "band_gap_at_300_K_with_r²SCAN's_phonons_in_eV": null, "Fröhlich_coupling_α_of_the_more_strongly_coupled_carrier_with_r²SCAN's_phonons": 2.3}, "notes_on_the_results": {"notes": ["The gap with temperature, by the non-adiabatic theory of Allen, Heine and Cardona in VASP, with r²SCAN's electrons and harmonic phonons in the ground state's own cell. Between the ground state's band edges this calculation has a gap of 1.76 eV.", "At a fixed lattice, zero-point motion moves the valence edge (at a point near k = (0.14, −0.15, 0.04)) by +101 meV and the conduction edge (at a point near k = (0.28, 0.19, −0.35)) by −75, and so the gap by −176. At 300 K these are +243, −122 and −365 meV.", "For comparison, the long-range field of polar phonons alone would bind a hole by 61 meV (α = 2.2, with ⟨√m⟩² = 2.2 electron masses), and an electron by 67 meV (α = 2.3, with ⟨√m⟩² = 2.8 electron masses). That is Fröhlich's αħω, with ε∞ = 4.9, ε₀ = 7.2 and a mean polar phonon of 28 meV. The Born charges and ε∞ are by perturbation theory in our DFT code, with r²SCAN.", "The phonons' mean energy is 16 meV. The atoms' root mean square displacements along one axis at 0 and 300 K are, in pm: Br 5.4 and 17.0; Nb 4.3 and 14.3.", "The crystal distorts, or has imaginary modes at rest or under a slight strain, in the learned potential PET-OMAD, which relaxes the structure in place of DFT. The thermal expansion is left out, since in the learned potential PET-MAD, which relaxes the structure in place of DFT, the crystal's phonons, averaged over its pulls and pushes, have an imaginary mode of 10i cm⁻¹. It may be unstable, or turn so under a slight strain, but a potential can also invent such a mode.", "Without the expansion there are no totals. At a fixed lattice, the gap changes by −0.884 meV/K near 300 K.", "The phonons were calculated in one supercell, of 96 atoms and with one wave vector for its electrons, and interpolated to a mesh of 12×12×8, with a correction for longer polar waves. Halving that mesh moves the shifts at 0 and 300 K by 3 and 0 meV, and the slope by 0.01 meV/K. The sum's broadening, of 20 meV, makes the polar phonons' part of the slope a tenth or two too steep. The conduction edge's shift was taken 0.09 Å⁻¹ from it, at the nearest point that the sums' meshes hold, which makes it less sure.", "In a first supercell, of 48 atoms, a phonon branch came out imaginary or nearly so between the calculated wave vectors, so the run was repeated in one of 96 atoms, whose result this is. The first supercell's shifts at a fixed lattice, at 0 and 300 K, were −178 and −403 meV, with a slope of −1.008 meV/K."]}, "run_times": {"this_calculation": ["Our DFT code, r²SCAN single point (12 atoms, 48 k-points): 9 s on 4 vCPUs (AMD EPYC).", "Our DFT code, r²SCAN DFPT permittivity and Born charges with their ground state (12 atoms, 48 k-points, further k-points of its own for the field's response): 23 s on 16 vCPUs (AMD EPYC).", "The learned potential PET-OMAD, relaxation, and quasi-harmonic phonons in supercells (12-atom unit cell): 1.9 min on 4 vCPUs (Intel Xeon).", "The learned potential PET-MAD, relaxation, and quasi-harmonic phonons in supercells (12-atom unit cell): 2.6 min on 4 vCPUs (Intel Xeon).", "Our DFT code, r²SCAN+rVV10 single point with band energies, 4 runs (12 atoms, 32 k-points): from 6 s (bands at 7 k-points) to 8 s (bands at 1 k-point) on 4 vCPUs (AMD EPYC), summing to 29 s.", "Our DFT code, r²SCAN+rVV10 single point with band energies (12 atoms, 32 k-points, bands at 22 k-points): 4 s on 16 vCPUs (AMD EPYC)."]}}